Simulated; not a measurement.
{"formula": "SrAu2Al2", "space_group": "P4/nmm", "property": "plasma frequency and Fermi velocity", "method": {"name": "r²SCAN", "program": "The DFT code and BoltzTraP2 26.3.1", "known_error": "In our tests on 28 metals, its plasma frequencies missed the measured ones by 13% in the median and were mostly too high, most of all in the magnets Fe and FeSn, at 1.7 and 2.6 times the measured."}, "notes": ["BoltzTraP2 interpolated the bands from 654 irreducible k-points. The sums over the Fermi surface are at 300 K, without spin–orbit coupling. The plasma frequency is Drude's, unscreened. All electrons are taken to have one mean free path λ, which isn't calculated. Correlations that make electrons heavier are left out.", "The remaining notes are on the crystal's structure and ground state.", "A real form can lie above another if it is made at high pressure or temperature. DFT can also misrank two forms, as r²SCAN puts rutile above anatase, and hcp Co above bcc."], "caution": "The crystal's structure or ground state is in some doubt; see the notes after the results.", "values": {"plasma_frequency_eV": 4.97, "rms_fermi_velocity_1e5_m_per_s": 6.88, "resistivity_times_mean_free_path_1e-16_ohm_m2": 14.1, "lowest_plasma_frequency_eV": 3.33, "highest_plasma_frequency_eV": 5.62, "resistivity_times_mean_free_path_along_best_axis_1e-16_ohm_m2": 11.0, "resistivity_times_mean_free_path_along_worst_axis_1e-16_ohm_m2": 32.6}, "structure": {"origin_choice": 2, "cell": {"a": 4.495, "c": 10.506}, "sites": [["Sr", "2c", 0.25, 0.25, 0.2491], ["Au", "2a", 0.75, 0.25, 0], ["Au", "2c", 0.25, 0.25, 0.6287], ["Al", "2b", 0.75, 0.25, 0.5], ["Al", "2c", 0.25, 0.25, 0.875]], "relaxed_in": "r²SCAN", "starting_structure": "a calculated one from the Materials Project"}, "ground_state": {"method": "r²SCAN", "program": "dft", "energy_above_hull_meV_per_atom": 8, "magnetic_order": "none"}, "notes_on_the_results": {"notes": ["The plasma frequency is 5.62 eV in the ab plane and 3.33 along c, with a root mean square of 4.97.", "The resistivity times λ is 11.0 × 10⁻¹⁶ Ω m² in the ab plane and 32.6 along c, with a harmonic mean of 14.1.", "The remaining notes are on the crystal's structure and ground state.", "The crystal lies 8 meV per atom above another structure of this formula, one from OQMD in space group I4/mmm."]}, "run_times": {"this_property": ["r²SCAN single point with band energies (10 atoms, 216 k-points, bands at 50 k-points): 10 s on 4 vCPUs (AMD EPYC).", "r²SCAN single point with band energies, 6 runs (10 atoms, 216 k-points): from 9 s (bands at 105 k-points) to 38 s (bands at 654 k-points) on 16 vCPUs, summing to 2.0 min.", "BoltzTraP2, band interpolation and Boltzmann transport, 4 runs (10 atoms, 8 bands): from 7 s (50 irreducible k-points) to 8 s (654 irreducible k-points) on 4 vCPUs (AMD EPYC), summing to 29 s.", "Together these used 35 vCPU-minutes."]}}